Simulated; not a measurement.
{"formula": "Na4NiF6", "space_group": "R-3c", "property": "effective masses", "method": {"name": "r²SCAN+U without spin–orbit coupling or phonons, as the bare bands' conductivity masses, averaged over each edge's carriers at 300 K", "program": "The DFT code and BoltzTraP2 26.3.1"}, "notes": ["A carrier's mass is the harmonic mean over directions.", "The distance to the next band is the least at one k-point, among the states within 0.1 eV of the edge.", "A density-of-states mass is that of one band with both spins which would hold as many carriers.", "The moments are held in their order, which a real crystal may have lost at 300 K. Another order, even of nearly the same energy, can halve or double a heavy mass.", "These masses can depend strongly on the U, and with the same U two codes differed by a quarter in one of our tests. Real carriers in such a crystal may hop as small polarons, which are left out.", "Coordinates of k are in the reciprocal axes of the conventional cell.", "The remaining notes are on the crystal's structure and ground state.", "In our tests on five chlorides and bromides, the gap in r²SCAN with a U was up to 1.5 eV too narrow. We have tested no fluoride, whose gap may be several eV too narrow.", "r²SCAN+U can choose the wrong magnetic order, or give one to a crystal that really has none."], "caution": "Some of these results are doubtful; see the notes after them.", "structure": {"cell": {"a": 9.131, "c": 11.009}, "sites": [["Na", "6a", 0, 0, 0.25], ["Na", "18e", 0.3607, 0, 0.25], ["Ni", "6b", 0, 0, 0], ["F", "36f", 0.0326, 0.1912, 0.3943]], "relaxed_in": "r²SCAN+U (U = 2.4 eV on Ni)", "starting_structure": "a calculated one from the Alexandria database"}, "values": {"electron_mass_mₑ": 23, "electron_masses_by_direction_mₑ": {"in the ab plane": 26, "along c": 18}, "electron_density_of_states_mass_mₑ": 13, "effective_density_of_conduction_states_at_300_K_per_cm3": 1.2e+21, "conduction_bottom_at": "Γ", "distance_to_the_next_conduction_band_of_its_spin_eV": 0.0, "distance_to_the_conduction_bottom_of_the_other_spin_eV": 0.1, "hole_mass_mₑ": 6.4, "hole_masses_by_direction_mₑ": {"in the ab plane": 7.7, "along c": 4.8}, "hole_density_of_states_mass_mₑ": 8.0, "effective_density_of_valence_states_at_300_K_per_cm3": 5.6e+20, "valence_top_at": "zone-boundary point k = (0.5, 0.5, 0)", "distance_to_the_next_valence_band_of_its_spin_eV": 0.0, "distance_to_the_valence_top_of_the_other_spin_eV": 0.11}, "ground_state": {"method": "r²SCAN+U", "program": "dft", "energy_above_hull_meV_per_atom": 36, "magnetic_order": "ferromagnetic", "kind_of_order_is_decided_in_this_method": false}, "notes_on_the_results": {"notes": ["Two bands of one spin meet at the conduction bottom, to within 5 meV.", "HSE06 puts the valence top in the other spin, so the holes' masses may differ from these.", "The remaining notes are on the crystal's structure and ground state.", "The magnetic order is undecided, since the lowest states are too close to rank with confidence.", "The gap depends on the order: in r²SCAN+U and on the same k-points, another state, with opposed spins and no net moment, has a gap that is 0.09 eV wider."], "on_the_method": {"known_error": "We have no test on magnets or on bands as narrow as its electrons' and holes', whose masses depend strongly on the functional and the U, and whose real carriers often hop as small polarons."}}, "run_times": {"this_property": ["r²SCAN+U single point with band energies, 5 runs (22 atoms, 128 k-points, spin-polarised): from 11 s (bands at 35 k-points) to 45 s (bands at 320 k-points) on 16 vCPUs, summing to 2.7 min.", "BoltzTraP2, band interpolation and Boltzmann transport (22 atoms, 16 bands, 271 irreducible k-points): 6 s on 4 vCPUs (AMD EPYC).", "Together these used 43 vCPU-minutes."]}}